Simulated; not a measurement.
{"formula": "Rb6O(PO4)Cl", "space_group": "F-43m", "property": "band gap", "method": {"name": "HSE06, without phonons or spin–orbit coupling, but for the values that name the coupling", "program": "dft", "known_error": "In our tests on 150 semiconductors to which it gave 1 to 4 eV, HSE06 missed the measured gap by 0.3 eV on average, and was up to about 1 eV too narrow in ionic ones."}, "values": {"band_gap_eV": 3.0, "gap_type": "indirect", "valence_top_at": "L", "conduction_bottom_at": "Γ", "least_direct_gap_eV": 3.08, "least_direct_gap_at": "Γ", "band_gap_with_spin_orbit_eV": 3.0}, "structure": {"cell": {"a": 10.954}, "sites": [["Rb", "24f", 0.2417, 0, 0], ["P", "4c", 0.25, 0.25, 0.25], ["O", "4a", 0, 0, 0], ["O", "16e", 0.3319, 0.3319, 0.3319], ["Cl", "4d", 0.75, 0.75, 0.75]], "relaxed_in": "r²SCAN", "starting_structure": "a calculated one from the Open Quantum Materials Database"}, "ground_state": {"method": "r²SCAN", "program": "dft", "energy_above_hull_meV_per_atom": 65, "band_gap_eV": 2.17, "magnetic_order": "none"}, "notes_on_the_results": {"notes": ["Spin–orbit coupling doesn't change the gap in r²SCAN on this structure, and so is taken not to change HSE06's."]}, "run_times": {"this_property": ["HSE06 single point with band energies (13 atoms, 3×3×3 k-mesh, bands at 3 k-points): 12 s on 16 vCPUs (AMD EPYC).", "r²SCAN+SOC single point with band energies (13 atoms, 3×3×3 k-mesh, with a search for the band edges over many further k-points): 15 s on 16 vCPUs (Intel Xeon).", "Together these used 7.2 vCPU-minutes.", "Of these, the runs added for a study of the band edges with spin–orbit coupling (methods run: r²SCAN+SOC) used 4.0 vCPU-minutes.", "A calculation may also rest on runs that weren't added for it."]}}